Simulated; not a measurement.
{"formula": "BaTa4S8", "space_group": "P-1", "property": "band gap", "method": {"name": "HSE06, without phonons or spin–orbit coupling, but for the values that name the coupling", "program": "dft", "known_error": "In our tests HSE06 closed several narrow gaps, of up to 0.3 eV, and an optical one of 0.75 eV. A zero can also be false where the real crystal has a lower symmetry."}, "notes": ["The calculation keeps the crystal's symmetry, so it could miss a gap that needs orbitals or charges to order, or atoms to pair."], "values": {"band_gap_eV": 0.0, "band_gap_with_spin_orbit_eV": 0.0}, "structure": {"cell": {"a": 5.821, "b": 6.714, "c": 13.909, "alpha": 83.06, "beta": 85.65, "gamma": 90}, "sites": [["Ba", "2i", 0.1961, 0.2488, 0.0044], ["Ta", "2i", 0.2103, 0.8208, 0.7157], ["Ta", "2i", 0.2179, 0.3211, 0.7163], ["Ta", "2i", 0.2884, 0.4257, 0.2833], ["Ta", "2i", 0.288, 0.9328, 0.2834], ["S", "2i", 0.0275, 0.045, 0.8303], ["S", "2i", 0.0272, 0.5396, 0.8304], ["S", "2i", 0.0655, 0.1, 0.6067], ["S", "2i", 0.0651, 0.5966, 0.6068], ["S", "2i", 0.4303, 0.6518, 0.393], ["S", "2i", 0.4367, 0.1516, 0.394], ["S", "2i", 0.4647, 0.7077, 0.17], ["S", "2i", 0.4874, 0.2076, 0.1696]], "relaxed_in": "r²SCAN+rVV10", "starting_structure": "a guess, made by putting other elements into another crystal's structure, and relaxing or resizing it with learned potentials"}, "ground_state": {"method": "r²SCAN+rVV10", "program": "dft", "energy_above_hull_meV_per_atom": 45, "band_gap_eV": 0.0, "band_gap_with_spin_orbit_eV": 0.0, "magnetic_order": "none"}, "notes_on_the_results": {"notes": ["When HSE06 is made self-consistent with spin–orbit coupling, there is still no gap."]}, "run_times": {"this_property": ["HSE06 single point with band energies (26 atoms, 24 k-points, bands at 6 k-points): 46 s on 32 vCPUs (AMD EPYC).", "HSE06 single point (26 atoms, 24 k-points): 34 s on 32 vCPUs (AMD EPYC).", "r²SCAN+SOC single point with band energies (26 atoms, 50 k-points, with a search for the band edges over many further k-points): 1.8 min on 16 vCPUs (AMD EPYC).", "HSE06+SOC single point with band energies (26 atoms, 24 k-points, bands at 3 k-points): 17 min on 8 vCPUs (AMD EPYC).", "r²SCAN single point, 2 runs (26 atoms): 8 s (24 k-points) and 33 s (168 k-points) on 16 vCPUs (AMD EPYC).", "r²SCAN single point with band energies (26 atoms, 96 k-points, bands at 196 k-points): 69 s on 16 vCPUs (AMD EPYC).", "Together these used 4.0 vCPU-hours."]}}